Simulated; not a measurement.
{"formula": "La2RuIr3Ga4", "space_group": "P-4m2", "property": "optical response and colour of a metal", "method": {"name": "r²SCAN", "program": "dft", "known_error": "In our tests on 21 metals, its reflectance near 633 nm missed the measured one by 4 percentage points in the median, but by 19 to 28 in copper, TiN and AuAl₂, and in an earlier test by 38 in VN."}, "notes": ["The spectrum is that of independent particles, without local fields or spin–orbit coupling. The free electrons' damping isn't calculated, but taken as 0.1 eV. The transitions between bands are smeared by 0.1 eV, and their lifetimes, which would smooth peaks and dips, are left out.", "A reflectance is a flat surface's at normal incidence, and the colour is that of its mirror reflection in daylight. They and ε are means over polarisations. The film is free-standing and has that mean ε, and the sunlight is AM1.5G. The sphere is far smaller than the wavelength, and a value for a range is a mean over photon energy.", "r²SCAN misplaces the f levels of La, so the transitions from or to them are unreliable.", "The lowest plasmon is taken as the first energy at which ε₁ rises through zero with an ε₂ under 2, or under 5 if that zero is sharp. The strongest peak of energy loss can lie far higher. Over 8 eV ε₁ often grazes zero, so the plasmon can be many eV wide, and another zero could have counted. Its energy hasn't been tested against measurement."], "structure": {"cell": {"a": 4.373, "c": 9.927}, "sites": [["La", "2g", 0, 0.5, 0.2321], ["Ru", "1a", 0, 0, 0], ["Ir", "1b", 0.5, 0.5, 0], ["Ir", "2g", 0, 0.5, 0.626], ["Ga", "1c", 0.5, 0.5, 0.5], ["Ga", "1d", 0, 0, 0.5], ["Ga", "2g", 0, 0.5, 0.879]], "relaxed_in": "r²SCAN", "starting_structure": "a calculated one from the Alexandria database"}, "values": {"unscreened_plasma_energy_of_free_electrons_eV": 3.33, "least_unscreened_plasma_energy_over_polarisations_eV": 2.59, "polarisation_of_plasmon_and_onset": "across c", "lowest_plasmon_eV": 13.55, "interband_onset_eV": null, "reflectance_percent": {"450 nm": 55, "550 nm": 57, "633 nm": 57, "650 nm": 58}, "permittivity_at_633_nm": {"ε1": -1.0, "ε2": 24}, "interband_ε2": {"0.5 eV": 45, "0.75 eV": 36, "1 eV": 29, "1.25 eV": 31, "1.5 eV": 33, "2 eV": 23, "3 eV": 13, "5 eV": 7.5}, "plasmonic_quality_−ε1/ε2_at_633_nm": 0.04, "colour_CIELAB": {"L*": 80, "a*": -2, "b*": 2, "C*": 3}, "sunlight_absorbed_by_an_opaque_piece_percent": 42, "daylight_through_a_10_nm_film_percent": 19, "width_of_hyperbolic_range_eV": 0.0, "absorption_of_a_small_sphere_in_water_um2_per_um3": {"400 to 700 nm": 15, "700 to 1350 nm": 4.2}, "mean_interband_ε2_from_800_to_2500_nm": 34}, "ground_state": {"method": "r²SCAN", "program": "dft", "energy_above_hull_meV_per_atom": 8, "magnetic_order": "none"}, "notes_on_the_results": {"notes": ["The free electrons' plasma energy is 3.33 eV (3.6 across c and 2.6 along c). The plasmon is given for light polarised across c, where the crystal conducts best. That polarisation's ε₁ first rises through zero at 0.83 eV, but with an ε₂ of 32 that is too damped to count as a plasmon. The lowest zero that is sharp, or has little loss, is the plasmon at 13.55 eV.", "For light polarised across c, the ε₂ of the transitions between bands is already over 1 at 0.3 eV, the lowest energy that is looked at, so no onset is given. A clear window, in which it stays under 1 just above the plasmon, is looked for only where the plasmon lies under 5 eV.", "At 633 nm, by axis, ε is −2.9 + 25i across c and 2.7 + 22i along c. Depending on the polarisation, it reflects 59% across c and 53% along c, a contrast of 6 points.", "The absorption of a small sphere of it in water has no strong, clear peak between 0.5 and 5 eV, but rises to 66 μm² per μm³ by 5 eV. The sphere's plasmon needs ε₁ near −3.5 and a small ε₂.", "From 5.65 eV to 7.67 eV, ε₁ is negative for one polarisation and positive for another, and that is the widest of several such stretches. But to count as hyperbolic it has to be larger in size than ε₂ in both, and no such range is 0.05 eV wide. Within that stretch it comes nearest at 6.69 eV, where ε is 1.0 + 5.4i across c and −1.1 + 5.5i along c."]}, "run_times": {"this_property": ["r²SCAN single point with independent-particle optics (10 atoms, 294 k-points, 147-point k-mesh for the optics, 174 bands, k·p interpolation between the k-points): 2.5 min on 4 vCPUs (AMD EPYC)."]}}